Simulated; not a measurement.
{"formula": "BaBiCr2O8", "space_group": "C2/m", "property": "band gap", "method": {"name": "HSE06, without phonons or spin–orbit coupling", "program": "The DFT code, with its own PAW data", "known_error": "In our tests on 44 magnetic insulators of 3d metals, HSE06 missed the measured gap, mostly an edge of absorption, by 0.7 eV on average, and was usually too wide."}, "notes": ["Spin–orbit coupling, which is left out, may narrow or close this gap.", "In our tests on 266 insulators with bismuth, it took 0.45 eV off the gap in the median, and up to 1.7.", "HSE06 can hold up moments and open a false gap in a compound that is really a metal, as many with one d electron or a mixed valence are.", "HSE06 with spin–orbit coupling isn't set up here for magnets.", "The remaining notes are on the crystal's structure and ground state.", "r²SCAN+U can choose the wrong magnetic order, or give one to a crystal that really has none."], "caution": "The crystal's structure or ground state is in some doubt; see the notes after the results.", "structure": {"cell": {"a": 9.659, "b": 5.708, "c": 7.728, "beta": 91.35}, "sites": [["Ba", "2a", 0, 0, 0], ["Bi", "2c", 0, 0, 0.5], ["Cr", "4i", 0.3354, 0, 0.2235], ["O", "4i", 0.1749, 0, 0.3031], ["O", "4i", 0.3191, 0, 0.014], ["O", "8j", 0.0779, 0.259, 0.7128]], "relaxed_in": "r²SCAN+U (U = 1 eV on Cr)", "starting_structure": "a calculated one from the Alexandria database"}, "values": {"band_gap_eV": 0.7, "gap_type": null, "least_direct_gap_eV": null, "band_gap_with_spin_orbit_eV": null, "sizes_of_the_largest_moments_within_atomic_spheres_μB": {"Cr": 0.76}}, "ground_state": {"method": "r²SCAN+U", "program": "dft", "energy_above_hull_meV_per_atom": 122, "band_gap_eV": 0.0, "band_gap_with_spin_orbit_eV": 0.0, "magnetic_order": "ferromagnetic", "kind_of_order_is_decided_in_this_method": false}, "notes_on_the_results": {"notes": ["By itself the majority spin has a gap of 0.70 eV, and the minority spin one of 2.72.", "The band edges were sought over the whole zone, but the least direct gap wasn't.", "HSE06's state is the lowest that the DFT code found in a search among other orbitals, spin states and valences, in the ground state's cell and magnetic order.", "It lies 7.9 meV per atom below the state that HSE06 reaches without a search, which over the whole zone has no gap, or one under 0.05 eV.", "Atoms of Cr whose moments are alike in size in r²SCAN+U, at about 0.42 μB, have from 0.05 to 0.76 μB in it.", "Its electrons have less symmetry than the structure, which wasn't relaxed in that state.", "A distortion would probably widen the gap.", "The search can miss a lower state, and doesn't try orders of the charges or orbitals that need a larger cell.", "The gap is from a k-mesh of 75 points, and changes by under 1% on one of 196.", "The structure was relaxed as a metal's, since r²SCAN+U leaves it no gap.", "The remaining notes are on the crystal's structure and ground state.", "The crystal's relaxation began in space group P-3m1 with 12 atoms in the primitive cell, and didn't keep that symmetry.", "The magnetic order is undecided, since the lowest states are too close to rank with confidence.", "The ground state's Fermi level lies about 0.3 eV above a gap of about 1.9 eV, with 1 electron between them for every 12 atoms.", "The crystal comes out as a metal with its U, which suits insulators: a U favours moments, and an order of charges or orbitals that would open a gap can be missed.", "Spin–orbit coupling takes the ground state's density of states at the Fermi level from 0.29 to 0.20 per eV per atom."]}, "run_times": {"this_property": ["HSE06 single point (12 atoms, 75 k-points, spin-polarised): 35 s on 16 vCPUs (Intel Xeon).", "HSE06 search for a lower state of the electrons (12 atoms, 75 k-points, spin-polarised): 12 min on 16 vCPUs (Intel Xeon).", "HSE06 single point with a search for the band edges (12 atoms, 75 k-points, spin-polarised): 58 s on 16 vCPUs (Intel Xeon).", "HSE06 single point with a search for the band edges, on a denser k-mesh (12 atoms, 196 k-points, spin-polarised): 2.0 min on 16 vCPUs (Intel Xeon).", "HSE06 single point, repeated for the band edges of the state without a search (12 atoms, 75 k-points, spin-polarised): 48 s on 16 vCPUs (Intel Xeon).", "HSE06 single point for the band edges of the state without a search (12 atoms, 75 k-points, spin-polarised): 34 s on 16 vCPUs (Intel Xeon).", "Together these used 4.4 vCPU-hours."]}}